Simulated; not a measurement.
{"formula": "Na2Mg2FeH8", "space_group": "Pbam", "property": "dielectric response", "method": {"name": "r²SCAN perturbation theory, at 0 K", "program": "dft", "known_error": "In our tests against measurements, in r²SCAN, electronic permittivities under 5, in transition metals' compounds, were typically 10% off (4 crystals), and static ones under 20 were 4% off (85, mostly measured at room temperature)."}, "notes": ["The indices and the reflectance, at normal incidence, hold well below the gap and above the vibrations, and the polarisability is by Clausius and Mossotti's relation. A single permittivity is a mean over directions, and the single index and the reflectance follow from the mean electronic permittivity. The principal indices are listed lowest first, and the birefringence is their spread.", "Tensors have x along a and y in the plane of a and b, and a Born tensor is that of the atom at its site's listed position, with a row for each direction of the field. An element's sites are numbered in the structure's order.", "The listed frequencies are harmonic, at Γ and transverse, with each degenerate set given once. Stability away from Γ wasn't calculated.", "The remaining notes are on the crystal's structure and ground state.", "The gap in r²SCAN is typically 20 to 30% too narrow, by our tests."], "values": {"static_permittivity": 9.63, "electronic_permittivity": 3.56, "ionic_permittivity": 6.07, "refractive_index": 1.89, "principal_refractive_indices": [1.806, 1.898, 1.956], "birefringence": 0.15, "reflectance_below_the_gap": 0.094, "electronic_polarisability_Å3_per_formula_unit": 13.9, "static_permittivity_tensor": [[8.17, 0, 0], [0, 8.56, 0], [0, 0, 12.2]], "electronic_permittivity_tensor": [[3.26, 0, 0], [0, 3.6, 0], [0, 0, 3.82]], "born_charges_e": [{"site": "Na", "mean": 1.07, "tensor": [[1.17, 0, 0], [-0.01, 1.08, 0], [0, 0, 0.95]]}, {"site": "Mg", "mean": 1.8, "tensor": [[1.41, 0.01, 0], [0.15, 1.83, 0], [0, 0, 2.17]]}, {"site": "Fe", "mean": -2.03, "tensor": [[-1.77, 0.03, 0], [0.04, -1.95, 0], [0, 0, -2.37]]}, {"site": "H1", "mean": -0.34, "tensor": [[0, -0.09, 0], [-0.14, -0.95, 0], [0, 0, -0.06]]}, {"site": "H2", "mean": -0.95, "tensor": [[-1.02, 0.26, 0], [0.27, -1.01, 0], [0, 0, -0.83]]}, {"site": "H3", "mean": -0.28, "tensor": [[-0.34, 0.02, -0.28], [0.02, 0.01, 0.02], [-0.48, 0.05, -0.52]]}], "infrared_active_frequencies_cm-1": [92, 143, 151, 151, 162, 198, 206, 221, 267, 287, 292, 355, 492, 667, 711, 712, 802, 809, 847, 885, 887, 943, 1031, 1032, 1290, 1417, 1647, 1657, 1686, 1765, 1766], "permittivity_that_each_adds": [0.04, 0.28, 0.0, 1.36, 0.53, 0.67, 0.01, 0.05, 0.72, 0.96, 0.02, 0.01, 0.48, 0.34, 0.0, 0.0, 0.01, 0.13, 0.03, 0.0, 0.01, 0.0, 0.0, 0.0, 0.11, 0.14, 0.05, 0.08, 0.0, 0.02, 0.0], "other_optical_frequencies_cm-1": [105, 107, 113, 117, 158, 159, 170, 199, 206, 222, 229, 246, 286, 315, 361, 395, 411, 415, 426, 501, 596, 602, 620, 628, 700, 799, 832, 857, 933, 937, 942, 986, 993, 1095, 1095, 1293, 1489, 1657, 1754, 1759, 1767, 1767, 1841, 1841], "highest_polar_longitudinal_frequency_cm-1": 1790}, "structure": {"cell": {"a": 5.243, "b": 10.894, "c": 4.435}, "sites": [["Na", "4g", 0.0007, 0.3598, 0], ["Mg", "4h", 0.0371, 0.129, 0.5], ["Fe", "2a", 0, 0, 0], ["H", "4g", 0.0336, 0.1454, 0], ["H", "4h", 0.1449, 0.7191, 0.5], ["H", "8i", 0.216, 0.9882, 0.2436]], "relaxed_in": "r²SCAN", "starting_structure": "a calculated one from the Materials Cloud three-dimensional crystals database, as copied in the data set Massive Atomic Diversity"}, "ground_state": {"method": "r²SCAN", "program": "dft", "energy_above_hull_meV_per_atom": 0, "magnetic_order": "none"}, "notes_on_the_results": {"notes": ["Of the 6.07 that the ions add to the mean permittivity, 1.36 comes from the vibration at 151 cm⁻¹ (kinetic energy 69% Na and 22% Fe), 0.96 from that at 287 cm⁻¹ (62% Mg and 35% Fe) and 0.72 from that at 267 cm⁻¹ (54% Mg and 42% Fe). The lowest vibration that adds 0.1 or more is at 143 cm⁻¹ (57% Na, 28% Mg and 11% Fe), and adds 0.28. The polar vibrations' mean frequency, weighted by what each adds and taken over inverse squares, is 210 cm⁻¹.", "The lowest optical vibration's kinetic energy is 43% Fe, 31% Na and 21% Mg, and the highest one's 100% H.", "The structure's symmetry forbids piezoelectricity."]}, "run_times": {"this_property": ["r²SCAN DFPT Γ-point phonons, permittivity and Born charges with their ground state (26 atoms, 60 k-points, further k-points of its own for the field's response): 51 s on 16 vCPUs (Intel Xeon)."]}}